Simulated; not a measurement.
{"formula": "Sr2Cu5Al5", "space_group": "Amm2", "property": "orbital make-up of the electronic states", "method": {"name": "r²SCAN, with Löwdin's projections of the states", "program": "our DFT code", "known_error": "In our tests on 61 crystals, our DFT code and VASP agreed within 0.05 eV on a centre and 1 point on a share nine times in ten, but another choice of orbitals often changes a share by 10 to 60% of itself, and typically moves a centre by 0.1 eV, or by 0.3 for an early metal's d and 0.7 for a metal's p."}, "notes": ["Our DFT code projects the states on free atoms' orbitals, made orthogonal by Löwdin's method, and our own script averages over energy, so counts and shares are approximate.", "A shell's centre is the mean energy of the middle 80% of its filled states, over all its element's atoms, and its marks are the means around their 10% and 90% points. Its count includes its share of the bonds, so a formally empty shell has one too.", "Energies are from the Fermi level, and states are counted down to −12 eV, or −17 for Al 3p. A shell may have gaps between its marks, so its centre is a mean and needn't be a level. Weight in a distant band can pull a mark far out, and the centre too.", "Densities of states are of both spins, and are converged to about 5%, except beside narrow peaks and in dips. Those at the Fermi level are averaged over about 0.1 eV, so beside a steep edge they take in its tail.", "The rest of the states lies in shells that aren't named, such as most elements' outer s, or in no orbital, as between the atoms. Most metals' empty p shells aren't projected on, so their neighbours' counts and shares take in part of that weight.", "The empty d shell of Sr is projected on for the shares, and not for the counts.", "The d shell of Sr is wide enough to take in part of the neighbours' states, so its weight at the Fermi level can be too high."], "values": {"filled_shells": {"Cu 3d": {"electrons_per_atom": 9.8, "centre_eV": -3.36, "lower_mark_eV": -4.1, "upper_mark_eV": -2.6}, "Al 3p": {"electrons_per_atom": 2.8, "centre_eV": -3.14, "lower_mark_eV": -6.9, "upper_mark_eV": -0.5}}, "states_at_the_fermi_level_per_eV_per_atom": 0.33, "mean_states_per_eV_per_atom_in_ranges_from_the_fermi_level": {"−1.5 to 0 eV": 0.41, "−0.3 to 0 eV": 0.33, "0 to 0.3 eV": 0.33, "0 to 1.5 eV": 0.27}, "shares_at_the_fermi_level_percent": {"Al 3p": 41, "Sr 4d": 27, "Cu 3d": 9, "the rest": 23}, "states_at_the_fermi_level_per_eV_per_atom_of_its_element": {"Sr 4d": 0.54, "Cu 3d": 0.073, "Al 3p": 0.33}}, "structure": {"cell": {"a": 5.258, "b": 10.307, "c": 8.087}, "sites": [["Sr", "2a", 0, 0, 0], ["Sr", "2b", 0.5, 0, 0.3513], ["Cu", "2a", 0, 0, 0.602], ["Cu", "4d", 0, 0.1935, 0.3963], ["Cu", "4e", 0.5, 0.197, 0.9355], ["Al", "2b", 0.5, 0, 0.7647], ["Al", "8f", 0.2469, 0.2099, 0.6647]], "relaxed_in": "r²SCAN", "starting_structure": "a calculated one, made by putting other elements into a structure from the Materials Project or the Crystallography Open Database and relaxing it with the learned potential PET-OMat"}, "ground_state": {"method": "r²SCAN", "program": "our DFT code", "energy_above_hull_meV_per_atom": 40, "magnetic_order": "none"}, "notes_on_the_results": {"notes": ["Within 1.5 eV of the Fermi level the density of states, per eV and atom and averaged over about 0.1 eV, is highest (0.50) at −1.05 eV. Within 1.5 eV of the Fermi level it is lowest (0.19) at +0.75 eV."]}, "run_times": {"this_property": ["Our DFT code, r²SCAN single point with density of states, 2 runs (12 atoms, 252 k-points, 1,573-point k-mesh for the density of states): 48 to 56 s each on 16 vCPUs (AMD EPYC).", "Of these, the runs added for the analysis of the shells (methods run: r²SCAN) used 13 vCPU-minutes.", "Of these, the runs added for the analysis of the Fermi level (methods run: r²SCAN) used 15 vCPU-minutes.", "A calculation may also rest on runs that weren't added for it."]}}